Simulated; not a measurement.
{"formula": "ScMg14Zn", "space_group": "P4/mmm", "property": "electric field gradients and quadrupole couplings", "method": {"name": "r²SCAN", "program": "dft", "known_error": "In our tests on 74 crystals, 83 quadrupole couplings of various elements lay typically 10% from the measured ones, and within 25% four times in five, though small ones can be far off."}, "caution": "Some of these results are doubtful; see the notes after them.", "values": {"sites": null}, "structure": {"cell": {"a": 7.136, "c": 6.898}, "sites": [["Sc", "1a", 0, 0, 0], ["Mg", "1b", 0, 0, 0.5], ["Mg", "1d", 0.5, 0.5, 0.5], ["Mg", "2e", 0, 0.5, 0.5], ["Mg", "2f", 0, 0.5, 0], ["Mg", "8r", 0.2592, 0.2592, 0.2409], ["Zn", "1c", 0.5, 0.5, 0]], "relaxed_in": "r²SCAN", "starting_structure": "a calculated one from the Alexandria database"}, "ground_state": {"method": "r²SCAN", "program": "dft", "energy_above_hull_meV_per_atom": 62, "magnetic_order": "none"}, "notes_on_the_results": {"notes": ["The gradients are for atoms at rest. Vzz is the tensor's principal value of largest size, in 10²¹ V/m², and η its asymmetry. C_Q is the size of eQVzz/h, for ⁴⁵Sc, which has spin 7/2 and Q = −220 mb (Stone, IAEA, INDC(NDS)-0833, 2021). A site's number counts its element's sites in the structure's order. None is given as a value, since a gradient at Sc didn't settle.", "The gradient at Sc didn't settle, since its Vzz of about +0.20 changes by 0.09 on a coarser mesh of k-points.", "Vzz at other sites: Mg1 −1.20, Mg2 +0.31, Mg3 −0.55 (with η = 0.85, so of unsure sign), Mg4 −1.06, Mg5 −0.21, Zn −1.54.", "At another element's site that isn't called unsure, a coarser mesh of k-points may change the gradient by up to a quarter, or by 0.04 × 10²¹ V/m² where it is small.", "The remaining notes are on the crystal's structure and ground state.", "The crystal's relaxation moved far from the starting structure."]}, "run_times": {"this_property": ["r²SCAN single point with electric field gradients (16 atoms, 588 k-points): 17 s on 16 vCPUs (AMD EPYC).", "r²SCAN single point with electric field gradients (16 atoms, 250 k-points): 26 s on 4 vCPUs (AMD EPYC).", "Together these used 6.3 vCPU-minutes."]}}